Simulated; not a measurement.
{"formula": "Cs2SnP4O13", "space_group": "P-1", "property": "relaxed structure and formation energy", "method": {"name": "r²SCAN", "program": "dft", "known_error": "On oxides and halides in our tests, it missed measured formation enthalpies by 0.07 eV per atom and volumes by 1% on average. Its competing phases and elements may have used any of our builds. Put on one zero, their energies agreed within 0.13 meV per atom in nine of ten, but about one magnetic run in fifty ended in another state."}, "notes": ["A learned potential took the relaxation's first steps, and DFT finished it. No distortion of lower symmetry was looked for, except any that an order of spins or orbitals brings, so the crystal may be unstable against one.", "The values with spin–orbit coupling rest on a further run, with no atom moved. All the others leave it out.", "The hull is built from a list of measured and predicted phases of these elements, in the same method. Most of those were relaxed by a learned potential and then loosely by DFT, which in a few left the potential's cell as it was.", "A label such as Cs1 counts that element's sites, in the structure's order.", "The formation energy is relative to bcc Cs, grey Sn, black P (measured enthalpies usually start from red P or else from white P, which lies higher) and O₂ molecules.", "Our list of phases has no other structure of this formula, so none was compared.", "The gap in r²SCAN is typically 20 to 30% too narrow, by our tests."], "values": {"formation_energy_eV_per_atom": -2.351, "energy_above_hull_meV_per_atom": 0, "cohesive_energy_eV_per_atom": 5.11, "band_gap_eV": 4.86, "gap_is_direct": false, "least_direct_gap_eV": 4.87, "density_g_per_cm3": 3.64, "volume_Å3_per_atom": 16.35, "magnetic_order": "none", "formation_energy_with_spin_orbit_eV_per_atom": -2.35, "band_gap_with_spin_orbit_eV": 4.86, "least_direct_gap_with_spin_orbit_eV": 4.88, "dimensions_of_bonding": 3, "is_polar": false, "nearest_neighbours_Å": {"P–O": 1.47, "Sn–O": 2.03, "Cs–O": 2.96}, "neighbours": {"Cs1": "11 O at 3.06 to 3.84 Å [1 more O at 4.49 Å]", "Cs2": "9 O at 2.96 to 3.68 Å [2 more O at 3.97 to 4.02 Å]", "Sn": "6 O (2 at 2.03, 3 at 2.04 and 1 at 2.05 Å) [SnO₆ octahedron]", "P1, P2, P3 and P4": "4 O at 1.47 to 1.64 Å", "O1, O11 and O13": "2 P at 1.58 to 1.64 Å (131 to 138° apart)", "O2, O3, O9 and O10": "1 P at 1.53 to 1.54 Å, 1 Sn at 2.03 to 2.04 Å (P–O–Sn 132 to 135°) and 1 Cs at 3.12 to 3.31 Å", "O4": "1 P at 1.55 Å, 1 Sn at 2.03 Å (P–O–Sn 135°) and 1 Cs at 3.68 Å", "O5": "1 P at 1.54 Å, 1 Sn at 2.05 Å (P–O–Sn 135°) and 2 Cs at 3.52 and 3.84 Å", "O6": "1 P at 1.47 Å and 2 Cs at 3.19 and 3.24 Å", "O7": "1 P at 1.48 Å and 3 Cs (1 at 2.96, 1 at 3.08 and 1 at 3.17 Å)", "O8 and O12": "1 P at 1.47 to 1.48 Å and 3 Cs (2 at 3.06 to 3.09 and 1 at 3.67 to 3.83 Å)"}, "shortest_distances_of_other_pairs_Å": {"Cs–P": 3.77, "Cs–Cs": 3.89}, "lowest_mixture_of_other_formulas": [{"formula": "CsPO3", "space_group": "P2_1/c", "share_of_atoms": 0.5, "formation_energy_eV_per_atom": -2.452, "structure_is_from": "the Materials Project"}, {"formula": "SnP2O7", "space_group": "P-1", "share_of_atoms": 0.5, "formation_energy_eV_per_atom": -2.238, "structure_is_from": "the Materials Project"}], "energy_above_that_mixture_meV_per_atom": -6}, "structure": {"cell": {"a": 5.187, "b": 8.093, "c": 15.958, "alpha": 85, "beta": 84.3, "gamma": 79.54}, "sites": [["Cs", "2i", 0.1849, 0.2401, 0.4903], ["Cs", "2i", 0.2326, 0.1945, 0.9732], ["Sn", "2i", 0.0499, 0.4383, 0.2411], ["P", "2i", 0.1648, 0.911, 0.6946], ["P", "2i", 0.1841, 0.8211, 0.2121], ["P", "2i", 0.3774, 0.7272, 0.8512], ["P", "2i", 0.474, 0.5977, 0.3388], ["O", "2i", 0.0162, 0.0967, 0.7137], ["O", "2i", 0.0447, 0.2012, 0.2957], ["O", "2i", 0.0607, 0.6761, 0.1876], ["O", "2i", 0.2296, 0.5846, 0.8358], ["O", "2i", 0.2265, 0.4637, 0.667], ["O", "2i", 0.2463, 0.9413, 0.1423], ["O", "2i", 0.2813, 0.8153, 0.9286], ["O", "2i", 0.3116, 0.9229, 0.6114], ["O", "2i", 0.3269, 0.3444, 0.1503], ["O", "2i", 0.3367, 0.4552, 0.3165], ["O", "2i", 0.3505, 0.86, 0.7689], ["O", "2i", 0.3693, 0.6708, 0.4194], ["O", "2i", 0.4363, 0.7412, 0.2601]], "relaxed_in": "r²SCAN", "before_relaxation": {"source": "a guess, made by putting other elements into another crystal's structure, and relaxing or resizing it with learned potentials", "space_group": "P-1", "cell": {"a": 5.228, "b": 8.139, "c": 15.998, "alpha": 84.29, "beta": 83.81, "gamma": 79.69}, "sites": [["Cs", "2i", 0.19, 0.2443, 0.4896], ["Cs", "2i", 0.2347, 0.195, 0.9744], ["Sn", "2i", 0.0488, 0.4415, 0.2407], ["P", "2i", 0.1612, 0.9082, 0.6948], ["P", "2i", 0.1817, 0.8235, 0.2115], ["P", "2i", 0.3765, 0.722, 0.8507], ["P", "2i", 0.4705, 0.5986, 0.3377], ["O", "2i", 0.0157, 0.0929, 0.7146], ["O", "2i", 0.0475, 0.2037, 0.2944], ["O", "2i", 0.0555, 0.6803, 0.1881], ["O", "2i", 0.2272, 0.5807, 0.8363], ["O", "2i", 0.2321, 0.4624, 0.668], ["O", "2i", 0.2452, 0.9426, 0.1407], ["O", "2i", 0.2816, 0.8098, 0.9276], ["O", "2i", 0.3034, 0.9224, 0.6108], ["O", "2i", 0.3301, 0.3492, 0.1509], ["O", "2i", 0.3324, 0.4578, 0.3161], ["O", "2i", 0.3496, 0.8547, 0.7677], ["O", "2i", 0.3657, 0.6709, 0.4181], ["O", "2i", 0.4325, 0.7428, 0.2586]]}}, "notes_on_the_results": {"notes": ["Through its 6 O, Sn shares corners with 6 P. Through their 4 O, P1 and P2 each share corners with 1 Sn and 2 P (P–O–P 131 to 138°). Through their 4 O, P3 and P4 each share corners with 2 Sn and 1 P (P–O–P 131 to 138°). That count leaves out Cs.", "The relaxed crystal is itself among the listed phases, one built by analogy with a form of Cs₂TiP₄O₁₃.", "No moments survive from a start with parallel spins.", "The band gap is indirect, from the zone-boundary point k = (0, 0.5, 0) to Γ. The least direct gap lies at Γ. Here k is in the reciprocal axes of the conventional cell."]}, "run_times": {"relaxation_and_ground_state": ["The learned potential PET-MAD, first guess at the structure, which DFT may not use (40 atoms): 50 s on 4 vCPUs (Intel Xeon).", "r²SCAN single point, 3 runs (40 atoms): from 9 s (18 k-points, spin-polarised) to 16 s (70 k-points) on 16 vCPUs, summing to 36 s.", "r²SCAN relaxation (40 atoms, 18 k-points, 8 steps): 29 s on 16 vCPUs (Intel Xeon).", "r²SCAN single point with band energies, 3 runs (40 atoms, 18 k-points): from 29 s (bands at 30 k-points) to 33 s (bands at 62 k-points) on 16 vCPUs (Intel Xeon), summing to 91 s.", "r²SCAN+SOC single point with band energies (40 atoms, 12 k-points, bands at 14 k-points): 19 s on 16 vCPUs (AMD EPYC).", "Together these used 50 vCPU-minutes."]}}